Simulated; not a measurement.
{"formula": "InVO4", "space_group": "P2/c", "property": "point defect", "of": {"defect": "Cl on O's site", "site": ["O", "4g", 0.2515, 0.1235, 0.611]}, "method": {"name": "HSE06 supercell at one k-point, with the atoms held where r²SCAN left them after a search in PBEsol, and corrected for its size", "program": "VASP 6.6.1, with our DFT code for the band gap and the permittivities, and pydefect 0.10.1 for the correction", "known_error": "Twenty donors' levels were 0.13 eV from measured ones on average, but the eight deeper than 0.1 eV were 0.3 off and the worst 1.2."}, "notes": ["Only the nearest neighbours are listed, so longer bonds may be left out.", "In such a compound of V, HSE06's gap may be too wide as well as too narrow, and the levels' depths err with it.", "The remaining notes are on the crystal's structure and ground state.", "A real form can lie above another if it is made at high pressure or temperature. DFT can also misrank two forms, as r²SCAN puts rutile above anatase, and hcp Co above bcc.", "The gap in r²SCAN is typically 20 to 30% too narrow, by our tests."], "caution": "Some of these results are doubtful; see the notes after them.", "structure": {"cell": {"a": 4.737, "b": 5.632, "c": 4.942, "beta": 92.15}, "sites": [["In", "2e", 0, 0.2005, 0.25], ["V", "2f", 0.5, 0.6809, 0.25], ["O", "4g", 0.2515, 0.1235, 0.611], ["O", "4g", 0.2897, 0.4032, 0.0441]], "relaxed_in": "r²SCAN", "starting_structure": "a calculated one from the Materials Project"}, "values": {"host_band_gap_eV": 3.04, "stable_charges": [1, 0], "further_charges_may_be_stable": true, "transition_levels": [{"charges": "+1/0", "above_valence_band_eV": 2.02, "below_conduction_band_eV": 1.02}]}, "ground_state": {"method": "r²SCAN", "program": "our DFT code", "energy_above_hull_meV_per_atom": 57, "magnetic_order": "none"}, "notes_on_the_results": {"notes": ["Charges from +1 to −1 were calculated, in a supercell of 96 atoms whose images lie 11.0 Å apart. There, at one mean-value k-point, away from Γ, VASP relaxed ten defect structures with PBEsol, and then, with r²SCAN, the best at each charge that the defect held. A relaxation stops, often at its first step in the second functional, once it is predicted to gain under 4 meV more in the first or 8 meV in the second, and that gain is counted. One that runs out of steps may have up to 50 meV left. The size correction (after Kumagai and Oba) uses a static permittivity of 19 to 47 by axis. Of two sites it is on the one that is lowest at a charge of +1, by 0.22 eV in PBEsol. Its other charges were started only there, and on another site its levels may differ.", "VASP then ran HSE06 on two of the defect's structures and on the perfect cell, with the atoms held. Those are the states that were stable in r²SCAN or might become so, and the hybrid hasn't tested any other charge. The valence-band top is the perfect cell's highest level, moved by r²SCAN's step from its k-point to the true top, and the gap of 3.0 eV is HSE06's by our DFT code.", "As the Fermi level rises through the gap, the defect's charge goes from +1 to 0. (+1/0) lies 2.02 eV above the valence-band top and 1.02 eV below the conduction-band bottom. No negative state was found to be stable in the gap (but no starting structure put a second electron into the first one's distortion).", "Counting from the valence-band top, the study from r²SCAN's energies, in the same gap, has (+1/0) at 2.54 eV. That study's energy at a charge of 0 isn't plain r²SCAN's, whose self-interaction tends to spread a carrier. The trapped electron's energy is taken from its orbital, as calculated in the same structure without that carrier.", "At a charge of +1, it has 1 V at 2.34 Å, 2 In at 2.42 to 2.50 Å and 4 O at 2.74 to 2.85 Å, where O had 1 V at 1.73 Å, 2 In at 2.15 to 2.30 Å and 4 O at 2.68 to 2.84 Å. At a charge of 0, with one unpaired electron and 83% of the atoms' spin on one V, it has 1 V at 2.31 Å, 2 In at 2.41 to 2.50 Å and 2 O at 2.77 to 2.80 Å, where O had 1 V at 1.73 Å, 2 In at 2.15 to 2.30 Å and 2 O at 2.68 to 2.84 Å.", "With self-interaction taken out, the study in r²SCAN traps an electron 0.49 eV from the conduction-band bottom, at a charge of 0. Methods can differ by half an eV or more on such a carrier, even on one structure.", "At a charge of −1 the extra electrons spread widely from each of the search's usual starting structures that settled in PBEsol, whose conduction band lies too low. So three distorted starting structures were relaxed again at a k-point where that band lies 0.07 eV higher. None gave a settled structure with those electrons localised in the gap. A DX centre isn't ruled out.", "The remaining notes are on the crystal's structure and ground state.", "The crystal lies 57 meV per atom above another structure of this formula, a measured one (COD 2106117) in space group Cmcm."]}, "run_times": {"this_property": ["Our DFT code, r²SCAN single point (12 atoms, 72 k-points): 10 s on 4 vCPUs (AMD EPYC).", "Our DFT code, HSE06 single point with band energies (12 atoms, 72 k-points, bands at 2 k-points): 41 s on 16 vCPUs (AMD EPYC).", "Our DFT code, r²SCAN single point with band energies (12 atoms, 160 k-points, bands at 4 k-points): 9 s on 4 vCPUs (AMD EPYC).", "Our DFT code, r²SCAN DFPT Γ-point phonons, permittivity and Born charges with their ground state (12 atoms, 108 k-points, further k-points of its own for the field's response): 29 s on 16 vCPUs (AMD EPYC).", "pydefect, finite-size charge corrections, 13 runs: 1 to 3 s each on 4 vCPUs, summing to 29 s.", "Its runs, timed or not, include those on the perfect crystal, and the semilocal search for the defect's structures."]}}